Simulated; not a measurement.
{"formula": "SrPd3Al5", "space_group": "Cmcm", "property": "plasma frequency and Fermi velocity", "method": {"name": "r²SCAN", "program": "The DFT code and BoltzTraP2 26.3.1", "known_error": "In our tests on 28 metals, its plasma frequencies missed the measured ones by 13% in the median and were mostly too high, most of all in the magnets Fe and FeSn, at 1.7 and 2.6 times the measured."}, "notes": ["BoltzTraP2 interpolated the bands from 2024 irreducible k-points. The sums over the Fermi surface are at 300 K, without spin–orbit coupling. The plasma frequency is Drude's, unscreened. All electrons are taken to have one mean free path λ, which isn't calculated. Correlations that make electrons heavier are left out."], "values": {"plasma_frequency_eV": 4.36, "rms_fermi_velocity_1e5_m_per_s": 6.16, "resistivity_times_mean_free_path_1e-16_ohm_m2": 17.5, "lowest_plasma_frequency_eV": 2.72, "highest_plasma_frequency_eV": 5.55, "resistivity_times_mean_free_path_along_best_axis_1e-16_ohm_m2": 11.8, "resistivity_times_mean_free_path_along_worst_axis_1e-16_ohm_m2": 35.8}, "structure": {"cell": {"a": 4.138, "b": 12.869, "c": 12.722}, "sites": [["Sr", "4c", 0, 0.1598, 0.25], ["Pd", "4c", 0, 0.8748, 0.25], ["Pd", "8f", 0, 0.3925, 0.5405], ["Al", "4a", 0, 0, 0], ["Al", "8f", 0, 0.2011, 0.5594], ["Al", "8f", 0, 0.4374, 0.1485]], "relaxed_in": "r²SCAN", "starting_structure": "a calculated one from the Alexandria database"}, "ground_state": {"method": "r²SCAN", "program": "dft", "energy_above_hull_meV_per_atom": 29, "magnetic_order": "none"}, "notes_on_the_results": {"notes": ["The plasma frequency is 5.55 eV along a, 4.35 along c and 2.72 along b, with a root mean square of 4.36. On their own k-mesh, these sums have 0.36 states per eV and atom at the Fermi level.", "The resistivity times λ is 11.8 × 10⁻¹⁶ Ω m² along a, 16.9 along c and 35.8 along b, with a harmonic mean of 17.5."]}, "run_times": {"this_property": ["r²SCAN single point with band energies, 11 runs (18 atoms, 180 k-points): from 13 s (bands at 54 k-points) to 41 s (bands at 675 k-points) on 16 vCPUs (AMD EPYC), summing to 5.0 min.", "BoltzTraP2, band interpolation and Boltzmann transport, 5 runs (18 atoms, 10 bands): from 6 s (54 irreducible k-points) to 34 s (2,024 irreducible k-points) on 4 vCPUs (AMD EPYC), summing to 67 s.", "Together these used 85 vCPU-minutes."]}}